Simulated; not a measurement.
{"formula": "K3Al2(PO4)3", "space_group": "Pna2_1", "property": "refractive index and optical absorption", "method": {"name": "r²SCAN by independent particles, moved to HSE06's gap, without excitons, local fields, phonons or spin–orbit coupling", "program": "dft", "known_error": "In our tests on 54 crystals with direct gaps over 1.2 eV, it missed the refractive index measured below the gap by 3% on average, while Abbe numbers were about a quarter too high, and absorption near the edge was often only half the measured."}, "notes": ["The onsets share the error of HSE06's gap. In our tests on 19 crystals other than halides to which it gave over 6 eV, HSE06 missed the measured gap, mostly an edge of absorption, by 0.65 eV on average, and was usually too narrow.", "The remaining notes are on the crystal's structure and ground state.", "The gap in r²SCAN is typically 20 to 30% too narrow, by our tests."], "structure": {"cell": {"a": 8.653, "b": 16.926, "c": 8.468}, "sites": [["K", "4a", 0.0106, 0.0982, 0], ["K", "4a", 0.046, 0.856, 0.0261], ["K", "4a", 0.1763, 0.4914, 0.7239], ["Al", "4a", 0.13, 0.332, 0.1829], ["Al", "4a", 0.1501, 0.6607, 0.194], ["P", "4a", 0.1581, 0.2862, 0.8362], ["P", "4a", 0.2074, 0.6874, 0.8288], ["P", "4a", 0.2382, 0.9976, 0.7561], ["O", "4a", 0.0296, 0.294, 0.7095], ["O", "4a", 0.0395, 0.6614, 0.7933], ["O", "4a", 0.0785, 0.2936, 0.9993], ["O", "4a", 0.0883, 0.0297, 0.6912], ["O", "4a", 0.1278, 0.5599, 0.2254], ["O", "4a", 0.1753, 0.1326, 0.2599], ["O", "4a", 0.2099, 0.4248, 0.1535], ["O", "4a", 0.2161, 0.8454, 0.309], ["O", "4a", 0.2158, 0.1994, 0.8279], ["O", "4a", 0.2219, 0.6903, 0.011], ["O", "4a", 0.2261, 0.7743, 0.7732], ["O", "4a", 0.2349, 0.976, 0.929]], "relaxed_in": "r²SCAN", "starting_structure": "a measured one from the Crystallography Open Database"}, "values": {"refractive_index_at_long_wavelengths": 1.49, "electronic_permittivity": 2.23, "refractive_index_at_589_nm": 1.5, "birefringence_at_long_wavelengths": 0.005, "birefringence_at_589_nm": 0.005, "abbe_number": 83, "onset_of_direct_absorption_at_1_per_μm_eV": 7.48, "onset_above_band_gap_eV": 1.19, "onset_of_direct_absorption_at_10_per_μm_eV": 8.83, "direct_absorption_at_589_nm_per_μm": 0, "efficiency_of_an_ideal_solar_cell_0.5_μm_thick_by_direct_absorption_percent": 0.0}, "ground_state": {"method": "r²SCAN", "program": "dft", "energy_above_hull_meV_per_atom": 0, "magnetic_order": "none"}, "notes_on_the_results": {"notes": ["Every transition is moved up by 1.10 eV, which makes the least direct gap 6.29 eV, as in HSE06. That is also its band gap.", "The transition across r²SCAN's least direct gap, at Γ, is weak: its Kane energy 2|p|²/m is 0.02 eV, as a mean over polarisations (0.02 along a, 0.04 along b and 0.00 along c). That is summed over the 2 transitions within about 0.03 eV of the lowest. The first transition at that point whose mean Kane energy is 1 eV or more lies 2.27 eV higher.", "Direct absorption that is under 1 per μm, but can still matter in a thick piece, begins at the least direct gap of 6.29 eV.", "Some polarisation reaches 1 per μm at 7.28 eV, and at 7.61 eV all of them do, a spread of 0.33 eV. By axis, it is first reached at 7.60 eV along a, 7.28 eV along b and 7.61 eV along c.", "Up to 13 eV, the mean ε₂, smoothed by 0.1 eV, has a peak of 2.2 at 11.3 eV."]}, "run_times": {"this_property": ["HSE06 single point with band energies (80 atoms, 4 k-points, bands at 6 k-points): 1.7 min on 32 vCPUs (Intel Xeon).", "r²SCAN single point with independent-particle optics (80 atoms, 18 k-points, 495 bands, k·p interpolation between the k-points): 90 s on 16 vCPUs (AMD EPYC).", "r²SCAN single point with independent-particle optics (80 atoms, 18 k-points, 1 k-point for the optics, 157 empty bands): 89 s on 16 vCPUs (AMD EPYC).", "Together these used 1.7 vCPU-hours."]}}